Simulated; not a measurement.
{"material": "amorphous SiO₂/largely crystalline HfO₂ with an oxide layer of 50% Nb and 50% W", "family": "dipole layers between amorphous silica and largely crystalline hafnia", "design": {"dopant": "W", "codopant": "Nb", "share": 50}, "added_cations_1e14_per_cm2": {"Nb": 3.63, "W": 3.63}, "method": "Learned potentials made this structure. NEP89 quenched the two films, and PET-MAD relaxed them, and then, with every mass set to 25 u, melted the middle of the stack at 5000 K, held it at 3200 K for 4.5 ps, cooled it to 1400 K in 9 ps and then to 100 K, and relaxed it. r²SCAN at 500 eV (PAW, Γ point, dipole correction) then relaxed it for up to 12 steps, towards 0.12 eV/Å. Atoms tagged 0 stayed where the potentials put them, and those tagged 2 moved as one body. The undoped stacks' and crystalline oxides' values were calculated beforehand in the DFT code, with the same PAW files. A threshold shift is the vacuum step of a blank, which is the same stack with a layer of HfO₂, less this stack's.", "check_against_measurements": "This method missed its check: for six elements, differences between mean shifts were 0.32 V off, where 0.25 was allowed and predicting no change gives 0.44. That supports a large change's direction, and not its size. The other quantities are unchecked. No measured shift was compared for Nb. No measured shift was compared for W.", "limits": "There is no silicon channel, gate metal or fixed charge, and the layer was put at the interface by hand. The potentials have no explicit long-range electrostatics. PET-MAD's energies favour large dipoles more than r²SCAN's do, so it probably exaggerates differences between layers. The slab's free faces can set its gap. The melt's height is fixed by an assumed volume for each oxide, which the added thickness mostly repeats.", "note": "This is one small glass. Its step scatters from glass to glass by 0.6 to 1.2 V, depending on the layer, so only the mean of many is a prediction. A state's shares are as the DFT code divides it among the atoms, and another division would give other shares.", "zero_of_the_shifts": "The blank only adds HfO₂ to HfO₂, which should shift nothing, yet its vacuum step lies 0.26 ± 0.05 V from that of the stack with no layer, for an unknown cause. So the zero of these shifts is unsure by about that much, and those from the blank were mostly more negative than the measured ones. This layer's mean shift is negative from the blank and positive from the stack with no layer, so the calculation doesn't show which way it moves a threshold.", "threshold_shift_of_all_cells_V": {"mean": -0.251, "standard_error": 0.067, "cells": 125, "mean_from_the_stack_with_no_layer": 0.015}, "r2SCAN": {"vacuum_step_hafnia_less_silica_eV": -1.088, "slab_gap_eV": 3.061, "highest_filled_state_shares": {"O": 0.95, "Si": 0.0, "Hf": 0.04, "W": 0.0, "Nb": 0.0}, "lowest_empty_state_shares": {"O": 0.36, "Si": 0.01, "Hf": 0.01, "W": 0.53, "Nb": 0.1}, "threshold_shift_V": 0.541, "largest_force_left_eV_per_angstrom": 0.076, "dopants": {"Nb": {"effective_coordination_number": 5.2, "oxygen_bond_angstrom": 1.955, "share_of_its_oxygens_on_Si": 0.1, "share_of_its_oxygens_on_Hf": 0.6}, "W": {"effective_coordination_number": 4.31, "oxygen_bond_angstrom": 1.818, "share_of_its_oxygens_on_Si": 0.24, "share_of_its_oxygens_on_Hf": 0.29}}, "Si_O_Si_bridges": 45, "oxygens_on_one_Si": 6, "O_O_bonds": 0}, "structure_from_the_learned_potentials": {"cell_angstrom": [10.5, 10.5, 30.0], "elements": "O O Si Si O O O O O Si O O O Si Si Si O O Si O Si O O Si O Si O Si O O O O O O O Si Si O Si O Si Si Si O O O Si Si O Si O O O O Si O O Si O O O O O O Si O O O O O Si O Hf O O O O Hf Hf Hf O O O O O Hf O Hf O Hf O O O O Hf Hf O O Hf O O O Hf Hf Hf O O O O Hf O O Hf O O Hf Hf O O O O O O O O Hf O Hf O O O O Hf O O O Hf Hf O Hf O O Hf O O O O W O W O O W Nb O O O O O O O W O Nb O O O Nb O O O O O Nb", "tags": "010111000101001111101011001110110110000000100001010000011011101101010011221212221111212121112222121211121222112221121122122111121112122122211212111111111111111111111111111111", "positions_angstrom": [[4.548, 9.423, 6.095], [9.855, 3.547, 9.138], [1.286, 8.733, 8.704], [0.635, 2.626, 9.521], [3.416, 2.316, 13.193], [3.387, 1.822, 10.582], [8.358, 1.677, 8.265], [8.595, 7.397, 7.558], [8.01, 4.345, 7.37], [3.454, 8.395, 10.844], [7.079, 8.586, 5.605], [10.436, 1.144, 13.501], [4.397, 6.359, 8.482], [4.321, 5.8, 6.985], [5.711, 10.468, 10.732], [3.424, 1.195, 12.044], [8.981, 8.822, 9.635], [3.189, 6.249, 13.882], [7.629, 6.396, 11.147], [0.946, 1.65, 8.247], [9.358, 7.374, 8.98], [2.76, 8.645, 8.017], [6.016, 1.104, 9.579], [3.148, 2.33, 14.779], [8.089, 6.135, 5.379], [7.242, 4.876, 6.026], [7.224, 10.12, 11.206], [3.454, 2.98, 9.493], [4.899, 0.513, 12.046], [6.336, 0.711, 5.123], [4.735, 9.242, 10.207], [3.562, 6.766, 10.722], [6.229, 2.314, 7.163], [1.986, 8.949, 10.244], [9.84, 1.482, 16.039], [0.662, 1.818, 6.636], [0.393, 9.435, 6.029], [3.767, 2.085, 8.097], [6.037, 2.273, 5.565], [2.039, 2.406, 6.06], [8.977, 3.139, 7.834], [6.831, 1.205, 8.163], [0.441, 0.633, 12.035], [0.237, 0.528, 5.73], [6.647, 10.227, 7.542], [4.456, 2.57, 5.424], [3.451, 2.866, 6.68], [8.552, 9.208, 11.149], [1.895, 8.942, 5.588], [0.381, 0.806, 15.023], [9.952, 2.892, 6.551], [6.951, 3.549, 5.053], [3.434, 4.455, 6.962], [9.718, 8.455, 5.436], [8.378, 7.651, 5.971], [4.437, 4.213, 9.933], [1.94, 3.592, 9.554], [3.227, 8.516, 6.442], [9.89, 9.924, 11.742], [7.63, 5.368, 12.394], [2.049, 0.312, 12.221], [3.613, 6.975, 6.115], [1.914, 1.355, 15.188], [6.148, 6.243, 10.48], [6.135, 9.835, 6.045], [8.726, 6.215, 9.94], [0.512, 7.299, 8.881], [8.057, 7.819, 11.837], [0.296, 9.447, 7.642], [5.799, 5.492, 6.419], [4.661, 5.842, 9.971], [0.342, 1.773, 10.874], [1.434, 0.166, 23.417], [5.269, 8.92, 22.938], [3.966, 9.879, 16.726], [0.066, 0.17, 24.89], [8.722, 1.912, 19.294], [9.271, 1.916, 24.517], [1.433, 7.166, 23.416], [9.271, 8.914, 24.52], [8.69, 5.333, 19.278], [1.046, 6.113, 16.022], [3.797, 0.28, 21.154], [1.108, 8.955, 19.549], [5.314, 7.169, 24.896], [7.682, 7.194, 19.477], [8.126, 0.166, 24.945], [5.031, 5.544, 20.752], [2.546, 1.916, 23.133], [10.334, 5.422, 20.791], [3.826, 3.918, 20.708], [7.222, 1.319, 15.397], [0.066, 7.169, 24.89], [8.126, 3.666, 24.944], [4.018, 8.914, 24.521], [6.682, 7.166, 23.422], [6.502, 6.955, 21.172], [0.019, 5.422, 22.933], [2.28, 0.276, 19.663], [7.794, 1.916, 23.134], [6.212, 8.872, 19.538], [9.015, 0.16, 21.022], [5.088, 8.474, 17.787], [1.434, 3.666, 23.416], [4.829, 9.059, 20.97], [8.125, 7.165, 24.947], [5.314, 0.168, 24.894], [7.795, 5.417, 23.133], [4.278, 6.652, 18.841], [4.916, 2.057, 20.759], [7.796, 8.915, 23.134], [5.314, 3.668, 24.896], [4.018, 5.415, 24.522], [9.179, 7.132, 20.972], [1.111, 3.687, 21.212], [4.019, 1.915, 24.523], [7.516, 0.163, 19.567], [3.643, 9.11, 19.248], [0.019, 8.92, 22.933], [5.268, 5.421, 22.939], [1.138, 7.143, 21.32], [0.066, 3.667, 24.888], [2.873, 3.667, 24.944], [6.349, 0.201, 21.255], [1.07, 3.703, 17.555], [10.17, 1.906, 20.862], [6.422, 3.712, 21.217], [6.683, 0.165, 23.422], [7.875, 3.432, 17.382], [9.051, 3.67, 21.002], [6.613, 7.046, 17.73], [2.874, 0.166, 24.945], [2.352, 7.331, 19.618], [0.019, 1.921, 22.931], [2.547, 8.916, 23.13], [1.014, 1.919, 19.418], [9.27, 5.416, 24.518], [6.682, 3.666, 23.422], [5.267, 1.921, 22.938], [2.272, 3.561, 19.304], [1.061, 0.227, 21.332], [2.873, 7.166, 24.943], [10.138, 8.926, 20.857], [2.546, 5.416, 23.132], [3.804, 7.224, 21.155], [2.637, 3.844, 15.088], [6.313, 1.963, 19.329], [7.097, 5.505, 14.239], [10.048, 3.91, 15.179], [1.083, 4.42, 15.942], [1.76, 0.184, 17.652], [3.765, 8.488, 12.466], [4.112, 7.643, 14.114], [7.687, 3.581, 19.548], [1.399, 5.537, 19.39], [5.902, 4.967, 15.675], [5.814, 6.824, 13.786], [2.833, 8.779, 14.833], [8.709, 8.932, 19.219], [4.452, 1.846, 15.567], [8.301, 6.366, 15.044], [2.112, 9.381, 16.482], [6.392, 10.133, 17.423], [5.108, 5.493, 17.321], [5.507, 9.477, 14.638], [0.537, 9.741, 15.465], [3.518, 1.897, 19.253], [8.406, 2.744, 15.804], [3.71, 4.385, 17.722], [7.63, 3.705, 14.344], [6.111, 4.865, 19.027], [4.512, 7.152, 16.212], [2.056, 7.935, 17.45], [5.646, 0.325, 15.792]]}, "structure_after_r2SCAN": {"cell_angstrom": [10.5, 10.5, 30.0], "elements": "O O Si Si O O O O O Si O O O Si Si Si O O Si O Si O O Si O Si O Si O O O O O O O Si Si O Si O Si Si Si O O O Si Si O Si O O O O Si O O Si O O O O O O Si O O O O O Si O Hf O O O O Hf Hf Hf O O O O O Hf O Hf O Hf O O O O Hf Hf O O Hf O O O Hf Hf Hf O O O O Hf O O Hf O O Hf Hf O O O O O O O O Hf O Hf O O O O Hf O O O Hf Hf O Hf O O Hf O O O O W O W O O W Nb O O O O O O O W O Nb O O O Nb O O O O O Nb", "tags": "010111000101001111101011001110110110000000100001010000011011101101010011221212221111212121112222121211121222112221121122122111121112122122211212111111111111111111111111111111", "positions_angstrom": [[4.548, 9.423, 6.095], [9.855, 3.582, 9.116], [1.286, 8.733, 8.704], [0.642, 2.671, 9.489], [3.3, 2.441, 13.157], [3.321, 1.868, 10.562], [8.358, 1.677, 8.265], [8.595, 7.397, 7.558], [8.01, 4.345, 7.37], [3.419, 8.465, 10.866], [7.079, 8.586, 5.605], [10.363, 1.343, 13.44], [4.397, 6.359, 8.482], [4.321, 5.8, 6.985], [5.67, 10.549, 10.736], [3.362, 1.281, 12.042], [8.99, 8.862, 9.635], [3.068, 6.466, 13.987], [7.595, 6.489, 11.178], [0.946, 1.65, 8.247], [9.352, 7.4, 8.994], [2.76, 8.645, 8.017], [5.981, 1.154, 9.557], [2.986, 2.521, 14.737], [8.089, 6.135, 5.379], [7.242, 4.876, 6.026], [7.197, 10.207, 11.172], [3.447, 3.019, 9.474], [4.858, 0.632, 12.036], [6.336, 0.711, 5.123], [4.706, 9.307, 10.237], [3.573, 6.839, 10.74], [6.229, 2.314, 7.163], [1.956, 8.994, 10.234], [9.802, 1.93, 15.958], [0.662, 1.818, 6.636], [0.393, 9.435, 6.029], [3.767, 2.085, 8.097], [6.037, 2.273, 5.565], [2.039, 2.406, 6.06], [8.977, 3.139, 7.834], [6.831, 1.205, 8.163], [0.396, 0.737, 12.022], [0.237, 0.528, 5.73], [6.647, 10.227, 7.542], [4.456, 2.57, 5.424], [3.451, 2.866, 6.68], [8.526, 9.297, 11.13], [1.895, 8.942, 5.588], [0.238, 1.074, 14.987], [9.952, 2.892, 6.551], [6.951, 3.549, 5.053], [3.434, 4.455, 6.962], [9.718, 8.455, 5.436], [8.378, 7.651, 5.971], [4.42, 4.25, 9.953], [1.937, 3.647, 9.486], [3.227, 8.516, 6.442], [9.846, 10.026, 11.743], [7.532, 5.553, 12.495], [1.991, 0.393, 12.222], [3.613, 6.975, 6.115], [1.847, 1.419, 15.142], [6.134, 6.287, 10.484], [6.135, 9.835, 6.045], [8.71, 6.272, 9.989], [0.512, 7.299, 8.881], [8.013, 7.928, 11.83], [0.296, 9.447, 7.642], [5.799, 5.492, 6.419], [4.647, 5.885, 9.985], [0.326, 1.855, 10.848], [1.116, 0.668, 23.472], [4.95, 9.422, 22.993], [3.758, 10.26, 16.698], [-0.253, 0.672, 24.945], [8.469, 2.371, 19.366], [8.953, 2.418, 24.573], [1.115, 7.668, 23.471], [8.953, 9.416, 24.575], [8.426, 5.821, 19.344], [1.033, 6.467, 15.924], [3.499, 0.77, 21.194], [0.854, 9.435, 19.59], [4.996, 7.671, 24.951], [7.427, 7.697, 19.559], [7.807, 0.668, 25.001], [4.75, 6.034, 20.797], [2.227, 2.418, 23.189], [10.047, 5.912, 20.842], [3.55, 4.41, 20.745], [7.156, 1.612, 15.531], [-0.252, 7.671, 24.946], [7.807, 4.168, 25.0], [3.7, 9.416, 24.576], [6.364, 7.668, 23.477], [6.217, 7.427, 21.23], [-0.3, 5.924, 22.988], [2.01, 0.758, 19.688], [7.475, 2.418, 23.189], [5.954, 9.34, 19.616], [8.727, 0.641, 21.107], [4.833, 8.897, 17.855], [1.115, 4.168, 23.472], [4.543, 9.553, 21.02], [7.807, 7.667, 25.002], [4.996, 0.67, 24.95], [7.476, 5.919, 23.188], [4.016, 7.088, 18.906], [4.64, 2.545, 20.802], [7.478, 9.417, 23.189], [4.996, 4.17, 24.951], [3.699, 5.917, 24.577], [8.897, 7.627, 21.046], [0.813, 4.168, 21.256], [3.7, 2.417, 24.578], [7.252, 0.641, 19.656], [3.393, 9.586, 19.286], [-0.299, 9.422, 22.989], [4.949, 5.923, 22.994], [0.844, 7.644, 21.366], [-0.253, 4.169, 24.944], [2.555, 4.169, 25.0], [6.044, 0.699, 21.313], [0.845, 4.163, 17.574], [9.905, 2.386, 20.911], [6.14, 4.192, 21.274], [6.365, 0.667, 23.478], [7.71, 3.851, 17.452], [8.764, 4.149, 21.062], [6.348, 7.482, 17.825], [2.555, 0.668, 25.0], [2.085, 7.805, 19.669], [-0.3, 2.423, 22.987], [2.229, 9.418, 23.185], [0.747, 2.393, 19.446], [8.952, 5.918, 24.574], [6.364, 4.168, 23.477], [4.949, 2.423, 22.993], [2.001, 4.04, 19.34], [0.772, 0.713, 21.369], [2.554, 7.668, 24.999], [9.878, 9.416, 20.906], [2.228, 5.918, 23.187], [3.516, 7.72, 21.207], [2.331, 3.977, 15.016], [6.052, 2.434, 19.385], [6.926, 5.835, 14.298], [9.802, 4.397, 15.228], [0.903, 4.776, 15.92], [1.542, 0.572, 17.667], [3.636, 8.64, 12.485], [3.916, 7.907, 14.208], [7.432, 4.053, 19.603], [1.122, 6.017, 19.448], [5.737, 5.368, 15.78], [5.67, 7.131, 13.833], [2.599, 9.031, 14.838], [8.458, 9.423, 19.286], [4.325, 2.194, 15.548], [8.146, 6.712, 15.061], [1.914, 9.783, 16.485], [6.145, 10.526, 17.489], [4.888, 5.902, 17.375], [5.346, 9.814, 14.678], [0.287, 10.033, 15.514], [3.256, 2.383, 19.288], [8.258, 3.119, 15.888], [3.452, 4.834, 17.739], [7.366, 4.0, 14.487], [5.848, 5.287, 19.077], [4.32, 7.546, 16.238], [1.867, 8.354, 17.488], [5.516, 0.674, 15.807]]}, "run_times": ["melt and quench of 2 cells with the learned potential PET-MAD, 64 runs (174 atoms): 2,181 to 5,642 s each on 4 vCPUs (AMD EPYC, Intel Xeon).", "r²SCAN relaxation, 128 runs (174 atoms): 111 to 949 s each on 16 vCPUs (AMD EPYC, Intel Xeon).", "HSE06 single point, 4 runs (174 atoms): 442 to 530 s each on 16 vCPUs (AMD EPYC)."]}